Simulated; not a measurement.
{"formula": "Ca3VN3", "space_group": "Cmcm", "property": "point defect", "of": {"defect": "C on N's site", "site": ["N", "8g", 0.1928, 0.6241, 0.25]}, "method": {"name": "HSE06 supercell at one k-point, with the atoms held where r²SCAN left them after a search in PBEsol, and corrected for its size", "program": "VASP 6.6.1, with our DFT code for the band gap and the permittivities, and pydefect 0.10.1 for the correction", "known_error": "Only two deep acceptors' levels were checked, which were 0.06 and 0.13 eV deeper than measured."}, "notes": ["Charges from +1 to −1 were calculated, in a supercell of 56 atoms whose images lie 9.9 Å apart. There, at one mean-value k-point, away from Γ, VASP relaxed nine defect structures with PBEsol, and then, with r²SCAN, the best at each charge that the defect held. A relaxation stops, often at its first step in the second functional, once it is predicted to gain under 4 meV more in the first or 8 meV in the second, and that gain is counted. One that runs out of steps may have up to 50 meV left. The size correction (after Kumagai and Oba) uses a static permittivity of 14 to 20 by axis. Of two sites it is on the one that is lowest at a charge of −1, by 0.00 eV in PBEsol. Its other charges were started only there, and on another site its levels may differ.", "Only the nearest neighbours are listed, so longer bonds may be left out."], "values": {"host_band_gap_eV": 1.88, "stable_charges": [0, -1], "transition_levels": [{"charges": "0/-1", "above_valence_band_eV": 0.83, "below_conduction_band_eV": 1.06}]}, "structure": {"cell": {"a": 8.49, "b": 10.329, "c": 5.053}, "sites": [["Ca", "4c", 0, 0.1083, 0.25], ["Ca", "8g", 0.2138, 0.3848, 0.25], ["V", "4c", 0, 0.6973, 0.25], ["N", "4c", 0, 0.8728, 0.25], ["N", "8g", 0.1928, 0.6241, 0.25]], "relaxed_in": "r²SCAN", "starting_structure": "a measured one from the Crystallography Open Database"}, "ground_state": {"method": "r²SCAN", "program": "our DFT code", "energy_above_hull_meV_per_atom": 0, "magnetic_order": "none"}, "notes_on_the_results": {"notes": ["VASP then ran HSE06 on three of the defect's structures and on the perfect cell, with the atoms held. Those are the states that were stable in r²SCAN or might become so, and the hybrid hasn't tested any other charge. The valence-band top is the perfect cell's highest level, moved by r²SCAN's step from its k-point to the true top, and the gap of 1.9 eV is HSE06's by our DFT code.", "As the Fermi level rises through the gap, the defect's charge goes from 0 to −1. (0/−1) lies 0.83 eV above the valence-band top and 1.06 eV below the conduction-band bottom. No positive state was found to be stable in the gap.", "Counting from the valence-band top, the study from r²SCAN's energies, in the same gap, has (0/−1) at 0.79 eV.", "At a charge of −1, it has 1 V at 1.85 Å, where N had 1 V at 1.80 Å. At a charge of 0, with one unpaired electron and 74% of the atoms' spin on one V, it has 1 V at 1.83 Å, where N had 1 V at 1.80 Å.", "The remaining notes are on the crystal's structure and ground state.", "At its size, the gap in r²SCAN is typically 20 to 40% too narrow, by our tests, and can be under half the real one."]}, "run_times": {"this_property": ["Our DFT code, r²SCAN single point (14 atoms, 48 k-points): 7 s on 4 vCPUs (AMD EPYC).", "Our DFT code, HSE06 single point with band energies (14 atoms, 64 k-points, bands at 2 k-points): 77 s on 16 vCPUs (AMD EPYC).", "Our DFT code, r²SCAN single point with band energies (14 atoms, 90 k-points, bands at 4 k-points): 14 s on 4 vCPUs (AMD EPYC).", "Our DFT code, r²SCAN DFPT Γ-point phonons, permittivity and Born charges with their ground state (14 atoms, 90 k-points, 432-point k-mesh for the density and further k-points of its own for the field's response): 1.8 min on 16 vCPUs (AMD EPYC).", "pydefect, finite-size charge corrections, 14 runs: 2 to 4 s each on 4 vCPUs, summing to 33 s.", "Its runs, timed or not, include those on the perfect crystal, and the semilocal search for the defect's structures."]}}